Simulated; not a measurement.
{"formula": "Sr4Hf3ZrO12", "space_group": "P-1", "property": "vacancy", "of": {"defect": "Zr vacancy", "charge": 0}, "method": {"name": "r²SCAN supercell, relaxed in a fixed cell", "program": "dft", "known_error": "In 25 pure metals the vacancy's energy was 0.3 eV from the measured one on average and up to 1.1 eV off, and five vacancies other than O's in compounds with a gap were 0.2 to 1.1 eV too low; no alloy or metallic compound was checked, and of magnetic compounds only two oxides, whose O vacancies were 0.3 and 0.9 eV too high."}, "notes": ["It is in a supercell of 80 atoms that repeats every 11.5 Å.", "In the compound the chemical potential of Zr is at most its element's, and wherever it is lower, the vacancy costs less by as much.", "Only the neutral defect was calculated, though in a crystal with a gap a charged one may cost less.", "The values leave out spin–orbit coupling.", "The remaining notes are on the crystal's structure and ground state.", "The gap in r²SCAN is typically 20 to 30% too narrow, by our tests."], "caution": "Some of these results are doubtful; see the notes after them.", "structure": {"cell": {"a": 5.775, "b": 5.808, "c": 8.176, "alpha": 89.99, "beta": 89.99, "gamma": 90}, "sites": [["Sr", "2i", 0.0059, 0.4725, 0.2493], ["Sr", "2i", 0.4941, 0.9727, 0.2493], ["Hf", "1a", 0, 0, 0], ["Hf", "1b", 0, 0, 0.5], ["Hf", "1e", 0.5, 0.5, 0], ["Zr", "1h", 0.5, 0.5, 0.5], ["O", "2i", 0.0701, 0.9843, 0.7501], ["O", "2i", 0.2139, 0.716, 0.4629], ["O", "2i", 0.2184, 0.7185, 0.0368], ["O", "2i", 0.2816, 0.2184, 0.0371], ["O", "2i", 0.284, 0.2142, 0.4627], ["O", "2i", 0.4291, 0.4836, 0.7511]], "relaxed_in": "r²SCAN", "starting_structure": "a guess, made by putting other elements into another crystal's structure, and relaxing or resizing it with learned potentials"}, "values": {"formation_energy_with_its_atom_put_in_its_element_eV": 16.36, "element_as": "ω-Zr (space group P6/mmm, lower in r²SCAN than its usual form)", "change_of_net_moment_muB": 0.0}, "ground_state": {"method": "r²SCAN", "program": "dft", "energy_above_hull_meV_per_atom": 0, "magnetic_order": "none"}, "notes_on_the_results": {"notes": ["With no atom moved, it would take 20.47 eV in a run without spin, and perhaps far less with spin.", "Relaxing moves the nearest atoms: 6 O by between 0.79 Å inwards and 0.20 Å outwards. That counts only the distance from the site, and the whole move is up to 1.84 Å. The distances that shorten by 0.4 Å or more, to under 3.6 Å, are 1 O–Sr from 3.27 to 2.79 Å, 2 O–O from 2.98 to 1.45 Å, 1 O–Sr from 4.76 to 3.09 Å, 1 O–Sr from 4.89 to 3.53 Å, 1 O–Sr from 5.07 to 3.60 Å, 1 Hf–O from 4.33 to 3.33 Å and 4 more, which may include new bonds.", "The crystal's gap in r²SCAN is 4.61 eV, and the vacancy leaves 6.0 electrons in it, about 0.5 eV above the valence band, and 2.0 empty states in it, about 4.0 eV above the valence band. Further filled levels lie up to about 0.2 eV above the valence band.", "A learned potential (PET-OMat) gave DFT its first guess. It also pushed the atoms around this vacancy to look for other minima, and the lowest that it reached in that way led DFT to a higher form. Nine further starting structures for DFT had a new bond or two between the vacancy's anions, or one anion moved into the empty site. One of the second kind gave the lowest form. Also relaxed: the same site from a pushed guess, 0.05 eV higher (its largest move is O's 1.83 Å, its shortest new contact is O–O at 1.45 Å and its highest filled level lies about 0.6 eV above the valence band); the same site from a starting structure with an anion in the empty site, 0.10 eV higher (its largest move is O's 1.84 Å, its shortest new contact is O–O at 1.44 Å and its highest filled level lies about 0.8 eV above the valence band); the same site from a starting structure with bonded anions, 0.19 eV higher (its largest move is O's 1.76 Å, its shortest new contact is O–O at 1.45 Å and its highest filled level lies about 0.8 eV above the valence band); the same site from a starting structure with bonded anions, 0.28 eV higher; the same site from a starting structure with an anion in the empty site, 0.36 eV higher; the same site from a starting structure with bonded anions, 0.38 eV higher; the same site from a starting structure with bonded anions, 1.08 eV higher; the same site from the undistorted crystal, 1.55 eV higher; the same site from a starting structure with bonded anions, 1.83 eV higher."]}, "run_times": {"this_property": ["The learned potential PET-OMat, relaxations of a supercell with a vacancy (79 atoms, 1 defect position): 52 s on 16 vCPUs (Intel Xeon).", "r²SCAN relaxation in a fixed cell, 13 runs (8 k-points): from 43 s (79 atoms, 6 steps) to 2.4 min (79 atoms, 20 steps) on 16 vCPUs, summing to 20 min.", "r²SCAN single point, 28 runs: from 15 s (20 atoms, 108 k-points) to 97 s (79 atoms, 8 k-points, spin-polarised) on 16 vCPUs, summing to 26 min.", "r²SCAN single point (20 atoms, 32 k-points): 16 s on 4 vCPUs (AMD EPYC).", "Together these used 12 vCPU-hours.", "Its runs, timed or not, include those on the perfect crystal, but not any shared ones behind its element's energy."]}}